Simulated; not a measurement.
{"formula": "GdInBr6", "space_group": "C2", "property": "Bader charges", "method": {"name": "r²SCAN+rVV10, with Bader's analysis of the density", "program": "our DFT code", "known_error": "In our tests on over 100 crystals, our DFT code's and VASP's mean charges of an element differed by 0.01 e in the median, and by about 0.3 e at most, in perchlorates, where our DFT code's match a calculation with all the electrons."}, "notes": ["A Bader charge is not an oxidation state: in a salt it's usually smaller, and in an alloy it also counts how the atoms share the space.", "Our own script averages the atoms' charges, and gives any maximum of the density on a bond between two like atoms of a non-metal or metalloid to those atoms.", "The remaining notes are on the crystal's structure and ground state.", "The gap of a halide in r²SCAN+rVV10 is typically 25 to 35% too narrow, by our tests.", "r²SCAN+rVV10 can choose the wrong magnetic order, or give one to a crystal that really has none."], "caution": "The crystal's structure or ground state is in some doubt; see the notes after the results.", "values": {"mean_charges_e": {"Gd": 2.01, "In": 1.53, "Br": -0.59}, "mean_basin_volumes_Å3": {"Gd": 17.0, "In": 15.1, "Br": 38.2}}, "structure": {"cell": {"a": 6.927, "b": 11.995, "c": 6.739, "beta": 109.8}, "sites": [["Gd", "2a", 0, 0, 0], ["In", "2a", 0, 0.3323, 0], ["Br", "4c", 0.2347, 0.1733, 0.2526], ["Br", "4c", 0.2358, 0.3341, 0.7551], ["Br", "4c", 0.257, 0.9896, 0.7513]], "relaxed_in": "r²SCAN+rVV10", "starting_structure": "a calculated one from the Open Quantum Materials Database"}, "ground_state": {"method": "r²SCAN+rVV10", "program": "our DFT code", "energy_above_hull_meV_per_atom": 28, "magnetic_order": "ferromagnetic", "kind_of_order_is_decided_in_this_method": false}, "notes_on_the_results": {"notes": ["The remaining notes are on the crystal's structure and ground state.", "The magnetic order is undecided, since the lowest states are too close to rank with confidence."]}, "run_times": {"this_property": ["Our DFT code, r²SCAN+rVV10 single point with Bader charges (8 atoms, 192 k-points, spin-polarised): 1.9 min on 16 vCPUs (Intel Xeon)."]}}